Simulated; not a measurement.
{"formula": "ZrFeRhSi2", "space_group": "I-4m2", "property": "Bader charges", "method": {"name": "r²SCAN, with Bader's analysis of the density", "program": "our DFT code", "known_error": "In our tests on over 100 crystals, our DFT code's and VASP's mean charges of an element differed by 0.01 e in the median, and by about 0.3 e at most, in perchlorates, where our DFT code's match a calculation with all the electrons."}, "notes": ["A Bader charge is not an oxidation state: in a salt it's usually smaller, and in an alloy it also counts how the atoms share the space.", "Our own script averages the atoms' charges, and gives any maximum of the density on a bond between two like atoms of a non-metal or metalloid to those atoms.", "Electrons between the atoms, as in an electride, count as an atom's unless the density has a maximum there.", "The remaining notes are on the crystal's structure and ground state.", "r²SCAN puts the magnetic metals Cr, Fe and Co too low in energy beside many of their compounds, so one that has been made can seem unstable, most of all where that element is among its competing phases.", "r²SCAN can give a metal moments that are too large, or that the real one lacks, and can choose the wrong order."], "caution": "The crystal's structure or ground state is in some doubt; see the notes after the results.", "values": {"mean_charges_e": {"Zr": 1.69, "Fe": -0.07, "Rh": -1.41, "Si": -0.11}, "mean_basin_volumes_Å3": {"Zr": 14.2, "Fe": 12.3, "Rh": 18.6, "Si": 14.3}}, "structure": {"cell": {"a": 3.868, "c": 9.845}, "sites": [["Zr", "2a", 0, 0, 0], ["Fe", "2c", 0, 0.5, 0.25], ["Rh", "2d", 0, 0.5, 0.75], ["Si", "4e", 0, 0, 0.3816]], "relaxed_in": "r²SCAN", "starting_structure": "a calculated one from the Open Quantum Materials Database"}, "ground_state": {"method": "r²SCAN", "program": "our DFT code", "energy_above_hull_meV_per_atom": 49, "magnetic_order": "antiferromagnetic"}, "notes_on_the_results": {"notes": ["The remaining notes are on the crystal's structure and ground state.", "In its magnetic order, a distortion strains the crystal by up to 1.2% and shifts atoms by up to 0.06 Å, which is averaged out in the structure that is given."]}, "run_times": {"this_property": ["Our DFT code, r²SCAN single point with Bader charges (10 atoms, 768 k-points, spin-polarised): 88 s on 16 vCPUs (AMD EPYC)."]}}